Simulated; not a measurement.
{"material": "amorphous SiO₂/largely crystalline HfO₂ with an oxide layer of 75% V and 25% Sr", "family": "dipole layers between amorphous silica and largely crystalline hafnia", "design": {"dopant": "V", "codopant": "Sr", "share": 25}, "added_cations_1e14_per_cm2": {"Sr": 1.81, "V": 5.44}, "method": "Learned potentials made this structure. NEP89 quenched the two films, and PET-MAD relaxed them, and then, with every mass set to 25 u, melted the middle of the stack at 5000 K, held it at 3200 K for 4.5 ps, cooled it to 1400 K in 9 ps and then to 100 K, and relaxed it. r²SCAN at 500 eV (PAW, Γ point, dipole correction) then relaxed it for up to 12 steps, towards 0.12 eV/Å. Atoms tagged 0 stayed where the potentials put them, and those tagged 2 moved as one body. The undoped stacks' and crystalline oxides' values were calculated beforehand in the DFT code, with the same PAW files. A threshold shift is the vacuum step of a blank, which is the same stack with a layer of HfO₂, less this stack's.", "check_against_measurements": "This method missed its check: for six elements, differences between mean shifts were 0.32 V off, where 0.25 was allowed and predicting no change gives 0.44. That supports a large change's direction, and not its size. The other quantities are unchecked. Measured with Sr alone, in other stacks: the most negative of five caps of unknown dose (Kirsch et al., Applied Physics Letters, 2008), whose shifts were 0.25 to 0.6 V in size (Sivasubramani et al., VLSI Symposium 2007). No measured shift was compared for V.", "limits": "There is no silicon channel, gate metal or fixed charge, and the layer was put at the interface by hand. The potentials have no explicit long-range electrostatics. PET-MAD's energies favour large dipoles more than r²SCAN's do, so it probably exaggerates differences between layers. The slab's free faces can set its gap. The melt's height is fixed by an assumed volume for each oxide, which the added thickness mostly repeats.", "note": "This is one small glass. Its step scatters from glass to glass by 0.6 to 1.2 V, depending on the layer, so only the mean of many is a prediction. A state's shares are as the DFT code divides it among the atoms, and another division would give other shares.", "zero_of_the_shifts": "The blank only adds HfO₂ to HfO₂, which should shift nothing, yet its vacuum step lies 0.26 ± 0.05 V from that of the stack with no layer, for an unknown cause. So the zero of these shifts is unsure by about that much, and those from the blank were mostly more negative than the measured ones.", "threshold_shift_of_all_cells_V": {"mean": -0.378, "standard_error": 0.071, "cells": 126, "mean_from_the_stack_with_no_layer": -0.111}, "r2SCAN": {"vacuum_step_hafnia_less_silica_eV": -0.458, "slab_gap_eV": 1.723, "highest_filled_state_shares": {"O": 0.95, "Si": 0.0, "Hf": 0.05, "V": 0.0, "Sr": 0.0}, "lowest_empty_state_shares": {"O": 0.24, "Si": 0.0, "Hf": 0.02, "V": 0.74, "Sr": 0.0}, "threshold_shift_V": -1.333, "largest_force_left_eV_per_angstrom": 0.086, "dopants": {"Sr": {"effective_coordination_number": 4.87, "oxygen_bond_angstrom": 2.49, "share_of_its_oxygens_on_Si": 0.56, "share_of_its_oxygens_on_Hf": 0.0}, "V": {"effective_coordination_number": 3.74, "oxygen_bond_angstrom": 1.707, "share_of_its_oxygens_on_Si": 0.18, "share_of_its_oxygens_on_Hf": 0.45}}, "Si_O_Si_bridges": 45, "oxygens_on_one_Si": 6, "O_O_bonds": 0}, "structure_from_the_learned_potentials": {"cell_angstrom": [10.5, 10.5, 30.0], "elements": "O O Si O Si O Si O O O O Si O Si O O Si O O O O O O Si O O O O Si O O O Si Si Si O O Si O O Si O Si O O Si Si O O Si O Si Si O Si Si O O O O O O O O O O O Si O O Si Si Hf O O Hf O Hf Hf O O O O O O Hf O Hf O O O O O Hf Hf O Hf Hf O O Hf Hf O O Hf Hf Hf O O Hf O Hf O O O O O O Hf Hf O O O Hf O Hf O O O O O O O O O O O O Hf O O O Hf Hf O O O O O O O O V O O V O O Sr O V O V O V V Sr O O", "tags": "1110001100010010101011111100111101111010010011000101000010111001101101012222221122122222112122221221112112112121112222121212112111211111211211211111111111111111111111111", "positions_angstrom": [[6.769, 2.948, 10.602], [2.738, 5.551, 10.091], [10.171, 6.625, 12.795], [10.055, 2.446, 9.101], [4.059, 4.326, 6.151], [10.076, 6.903, 7.943], [2.069, 6.723, 10.928], [7.95, 2.167, 12.547], [9.13, 8.247, 6.064], [6.52, 6.773, 7.906], [8.006, 0.011, 5.996], [4.195, 8.693, 10.707], [5.602, 4.932, 6.085], [1.937, 6.441, 5.843], [1.157, 7.556, 9.892], [5.473, 0.71, 6.734], [6.031, 5.823, 13.606], [7.048, 4.171, 8.138], [6.79, 5.866, 14.995], [9.766, 10.467, 7.849], [9.028, 0.544, 10.383], [5.449, 8.059, 9.924], [3.36, 9.505, 9.572], [3.027, 0.591, 9.476], [4.744, 4.055, 9.724], [9.034, 5.943, 11.85], [3.003, 5.303, 5.305], [2.064, 6.485, 7.468], [8.142, 0.74, 11.688], [6.12, 4.285, 12.965], [2.069, 3.261, 9.39], [4.4, 6.023, 13.879], [3.913, 1.186, 6.578], [7.655, 6.547, 11.236], [6.344, 4.152, 9.613], [4.513, 9.733, 11.94], [1.137, 6.321, 12.172], [9.46, 9.825, 6.359], [6.654, 6.856, 12.502], [7.665, 1.368, 8.191], [1.809, 9.397, 6.101], [7.931, 7.729, 10.12], [6.841, 5.403, 7.083], [6.835, 9.361, 8.11], [0.663, 8.29, 17.355], [0.886, 2.401, 10.123], [6.793, 7.977, 8.965], [0.389, 10.054, 5.575], [3.007, 0.001, 5.868], [5.151, 0.654, 11.541], [3.948, 2.685, 5.859], [3.239, 4.322, 9.189], [1.074, 7.456, 8.304], [0.328, 6.162, 5.538], [9.141, 1.09, 8.865], [9.542, 6.713, 6.416], [5.299, 1.914, 12.597], [3.537, 4.511, 7.632], [4.241, 1.27, 10.365], [6.687, 0.224, 11.256], [6.882, 5.447, 10.377], [3.166, 1.264, 8.023], [1.465, 8.93, 7.663], [0.621, 2.798, 11.618], [3.294, 7.608, 11.47], [2.218, 7.992, 5.339], [9.711, 8.176, 12.821], [6.56, 2.942, 12.214], [8.254, 5.712, 6.303], [1.549, 0.875, 10.035], [6.946, 0.243, 7.24], [9.257, 9.311, 13.859], [9.904, 8.799, 24.257], [2.9, 2.301, 22.689], [8.149, 4.705, 24.684], [8.152, 0.891, 23.169], [9.898, 2.304, 22.686], [4.651, 0.891, 23.172], [4.751, 5.09, 19.479], [8.17, 1.132, 21.121], [2.9, 7.549, 22.672], [1.152, 9.943, 24.689], [8.364, 8.756, 20.444], [8.155, 9.948, 24.69], [9.902, 5.022, 22.87], [6.402, 8.8, 24.261], [6.4, 10.276, 22.88], [1.153, 6.137, 23.152], [4.679, 1.206, 21.024], [8.279, 2.489, 18.967], [4.648, 9.947, 24.695], [3.097, 8.801, 18.497], [9.907, 7.55, 22.67], [2.902, 3.555, 24.27], [6.401, 3.558, 24.265], [8.149, 2.262, 24.641], [1.35, 9.865, 18.364], [9.9, 3.556, 24.268], [9.903, 10.276, 22.874], [4.661, 2.42, 15.775], [4.607, 10.153, 18.773], [8.474, 4.816, 19.531], [4.653, 2.26, 24.646], [2.867, 0.775, 18.987], [6.526, 8.092, 20.525], [1.152, 0.89, 23.168], [9.871, 1.938, 20.47], [5.706, 9.842, 16.891], [1.152, 7.501, 24.628], [9.963, 7.599, 20.594], [1.152, 4.699, 24.686], [2.938, 2.031, 20.551], [0.041, 9.82, 14.718], [10.256, 0.852, 18.691], [6.402, 5.023, 22.864], [8.154, 7.507, 24.623], [6.397, 2.302, 22.685], [2.903, 5.02, 22.872], [1.15, 6.452, 17.811], [8.152, 6.14, 23.15], [6.428, 3.942, 20.032], [4.653, 4.704, 24.686], [8.158, 6.226, 20.987], [2.901, 8.798, 24.26], [1.15, 1.234, 21.059], [6.61, 6.127, 16.982], [1.147, 2.256, 24.642], [4.529, 6.312, 21.042], [2.012, 0.12, 16.463], [10.054, 3.827, 20.194], [6.404, 7.552, 22.671], [7.874, 9.154, 14.695], [2.874, 6.228, 18.915], [3.383, 3.729, 19.831], [1.045, 8.85, 20.114], [1.228, 6.513, 21.126], [4.655, 7.506, 24.623], [6.113, 6.768, 18.969], [6.499, 1.814, 20.279], [2.902, 10.274, 22.876], [1.26, 3.865, 14.495], [8.038, 5.055, 17.643], [4.652, 6.138, 23.151], [2.874, 7.627, 20.429], [5.298, 4.534, 17.446], [4.829, 7.332, 16.21], [8.98, 0.037, 12.852], [9.945, 2.162, 16.455], [4.588, 8.873, 20.475], [7.632, 7.926, 17.082], [2.204, 0.847, 13.946], [9.148, 3.913, 14.779], [10.487, 4.731, 15.196], [0.287, 4.936, 16.89], [2.41, 6.315, 15.977], [5.665, 2.769, 17.024], [2.88, 8.666, 14.618], [7.238, 2.348, 16.599], [3.416, 3.19, 13.873], [9.986, 6.343, 19.036], [1.821, 10.067, 14.92], [10.273, 6.288, 14.357], [3.599, 7.11, 15.155], [5.323, 1.792, 18.439], [8.934, 1.582, 17.537], [7.264, 9.376, 16.397], [10.317, 2.063, 13.686], [6.431, 10.271, 19.616], [8.412, 10.466, 17.022]]}, "structure_after_r2SCAN": {"cell_angstrom": [10.5, 10.5, 30.0], "elements": "O O Si O Si O Si O O O O Si O Si O O Si O O O O O O Si O O O O Si O O O Si Si Si O O Si O O Si O Si O O Si Si O O Si O Si Si O Si Si O O O O O O O O O O O Si O O Si Si Hf O O Hf O Hf Hf O O O O O O Hf O Hf O O O O O Hf Hf O Hf Hf O O Hf Hf O O Hf Hf Hf O O Hf O Hf O O O O O O Hf Hf O O O Hf O Hf O O O O O O O O O O O O Hf O O O Hf Hf O O O O O O O O V O O V O O Sr O V O V O V V Sr O O", "tags": "1110001100010010101011111100111101111010010011000101000010111001101101012222221122122222112122221221112112112121112222121212112111211111211211211111111111111111111111111", "positions_angstrom": [[7.011, 2.939, 10.614], [3.16, 5.684, 10.006], [10.379, 6.282, 12.608], [10.055, 2.446, 9.101], [4.059, 4.326, 6.151], [10.076, 6.903, 7.943], [2.241, 6.657, 10.87], [8.175, 1.932, 12.574], [9.13, 8.247, 6.064], [6.52, 6.773, 7.906], [8.006, 0.011, 5.996], [4.221, 8.722, 10.742], [5.602, 4.932, 6.085], [1.937, 6.441, 5.843], [1.235, 7.453, 9.884], [5.473, 0.71, 6.734], [6.588, 5.669, 13.71], [7.048, 4.171, 8.138], [7.409, 5.643, 15.062], [9.766, 10.467, 7.849], [9.112, 0.436, 10.339], [5.474, 8.083, 9.956], [3.36, 9.521, 9.612], [3.122, 0.622, 9.505], [4.821, 3.813, 9.677], [9.236, 5.77, 11.554], [3.003, 5.303, 5.305], [2.064, 6.485, 7.468], [8.332, 0.526, 11.72], [6.62, 4.148, 13.059], [2.04, 3.442, 9.497], [4.975, 5.893, 14.004], [3.913, 1.186, 6.578], [7.81, 6.444, 11.152], [6.406, 4.084, 9.636], [4.581, 9.758, 11.963], [1.345, 5.968, 12.0], [9.46, 9.825, 6.359], [7.081, 6.748, 12.587], [7.665, 1.368, 8.191], [1.809, 9.397, 6.101], [7.971, 7.673, 10.067], [6.841, 5.403, 7.083], [6.835, 9.361, 8.11], [1.517, 7.844, 17.487], [0.881, 2.466, 10.137], [6.793, 7.977, 8.965], [0.389, 10.054, 5.575], [3.007, 0.001, 5.868], [5.316, 0.62, 11.532], [3.948, 2.685, 5.859], [3.348, 4.31, 9.2], [1.074, 7.456, 8.304], [0.328, 6.162, 5.538], [9.141, 1.09, 8.865], [9.542, 6.713, 6.416], [5.509, 1.899, 12.562], [3.537, 4.511, 7.632], [4.444, 1.209, 10.305], [6.834, 0.083, 11.321], [6.803, 5.439, 10.403], [3.166, 1.264, 8.023], [1.465, 8.93, 7.663], [0.463, 2.789, 11.606], [3.291, 7.678, 11.533], [2.218, 7.992, 5.339], [10.072, 7.87, 12.747], [6.87, 2.821, 12.223], [8.254, 5.712, 6.303], [1.684, 1.001, 10.111], [6.946, 0.243, 7.24], [9.698, 9.036, 13.773], [10.746, 8.354, 24.376], [3.742, 1.857, 22.808], [8.991, 4.261, 24.803], [8.995, 0.447, 23.288], [10.74, 1.859, 22.805], [5.493, 0.447, 23.291], [5.548, 4.666, 19.575], [9.01, 0.713, 21.245], [3.743, 7.105, 22.791], [1.994, 9.499, 24.808], [9.206, 8.304, 20.564], [8.997, 9.503, 24.809], [10.744, 4.578, 22.988], [7.245, 8.356, 24.38], [7.243, 9.832, 22.999], [1.996, 5.693, 23.271], [5.498, 0.748, 21.116], [9.084, 2.061, 19.095], [5.491, 9.503, 24.814], [3.932, 8.416, 18.62], [10.749, 7.105, 22.788], [3.745, 3.11, 24.389], [7.244, 3.114, 24.384], [8.992, 1.817, 24.76], [2.175, 9.437, 18.519], [10.742, 3.112, 24.387], [10.746, 9.832, 22.992], [5.453, 1.921, 15.961], [5.43, 9.75, 18.977], [9.264, 4.381, 19.614], [5.496, 1.815, 24.764], [3.664, 0.378, 19.079], [7.358, 7.674, 20.655], [1.994, 0.446, 23.287], [10.704, 1.523, 20.61], [6.524, 9.455, 17.09], [1.994, 7.057, 24.747], [10.782, 7.126, 20.717], [1.994, 4.255, 24.804], [3.763, 1.606, 20.672], [0.557, 9.571, 14.508], [11.051, 0.403, 18.843], [7.244, 4.579, 22.983], [8.997, 7.063, 24.742], [7.239, 1.858, 22.804], [3.746, 4.576, 22.99], [1.904, 6.001, 17.885], [8.995, 5.696, 23.269], [7.238, 3.521, 20.135], [5.496, 4.26, 24.805], [8.983, 5.773, 21.094], [3.744, 8.354, 24.379], [1.984, 0.804, 21.172], [7.37, 5.757, 17.094], [1.99, 1.812, 24.761], [5.353, 5.86, 21.146], [2.372, -0.205, 16.553], [10.846, 3.41, 20.311], [7.246, 7.108, 22.79], [8.428, 8.836, 14.759], [3.675, 5.808, 18.989], [4.197, 3.302, 19.947], [1.854, 8.399, 20.236], [2.063, 6.063, 21.231], [5.498, 7.062, 24.742], [6.903, 6.371, 19.057], [7.335, 1.397, 20.434], [3.744, 9.83, 22.995], [1.71, 3.571, 14.365], [8.788, 4.665, 17.722], [5.495, 5.694, 23.27], [3.688, 7.174, 20.538], [6.092, 4.112, 17.532], [5.496, 7.029, 16.367], [9.239, -0.258, 12.785], [10.759, 1.85, 16.677], [5.405, 8.433, 20.626], [8.449, 7.522, 17.131], [2.769, 0.618, 14.105], [9.663, 3.377, 14.943], [10.924, 4.385, 15.116], [0.896, 4.723, 16.746], [3.158, 5.861, 16.073], [6.485, 2.327, 17.177], [3.425, 8.412, 14.824], [8.038, 1.887, 16.748], [3.988, 2.966, 14.411], [10.79, 5.876, 19.134], [2.316, 9.79, 14.986], [10.403, 5.784, 14.127], [4.241, 6.873, 15.336], [6.15, 1.373, 18.603], [9.766, 1.148, 17.692], [8.046, 9.0, 16.517], [10.8, 1.698, 13.622], [7.273, 9.823, 19.777], [9.279, 10.051, 17.047]]}, "run_times": ["melt and quench of 2 cells with the learned potential PET-MAD, 64 runs (169 atoms): 2,301 to 7,429 s each on 4 vCPUs (AMD EPYC, Intel Xeon).", "r²SCAN relaxation, 128 runs (169 atoms): 111 to 795 s each on 16 vCPUs (AMD EPYC, Intel Xeon).", "HSE06 single point, 4 runs (169 atoms): 723 to 1,147 s each on 16 vCPUs (AMD EPYC, Intel Xeon)."]}